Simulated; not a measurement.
{"formula": "YIrSb", "space_group": "Pnma", "property": "orbital make-up of the electronic states", "method": {"name": "r²SCAN, with Löwdin's projections of the states", "program": "our DFT code", "known_error": "In our tests on 61 crystals, our DFT code and VASP agreed within 0.05 eV on a centre and 1 point on a share nine times in ten, but another choice of orbitals often changes a share by 10 to 60% of itself, and typically moves a centre by 0.1 eV, or by 0.3 for an early metal's d and 0.7 for a metal's p."}, "notes": ["Our DFT code projects the states on free atoms' orbitals, made orthogonal by Löwdin's method, and our own script averages over energy, so counts and shares are approximate.", "A shell's centre is the mean energy of the middle 80% of its filled states, over all its element's atoms, and its marks are the means around their 10% and 90% points. Its count includes its share of the bonds, so a formally empty shell has one too.", "Energies are from the Fermi level, and states are counted down to −12 eV, or −17 for Y 4d, Sb 5s and Sb 5p. A shell may have gaps between its marks, so its centre is a mean and needn't be a level. Weight in a distant band can pull a mark far out, and the centre too.", "Densities of states are of both spins, and are converged to about 5%, except beside narrow peaks and in dips. Those at the Fermi level are averaged over about 0.1 eV, so beside a steep edge they take in its tail.", "The rest of the states lies in shells that aren't named, such as most elements' outer s, or in no orbital, as between the atoms. Most metals' empty p shells aren't projected on, so their neighbours' counts and shares take in part of that weight.", "The d shell of Y is wide enough to take in part of the neighbours' states, so its weight in the filled states and at the Fermi level can be too high.", "These states are calculated without spin–orbit coupling, which would split Ir 5d and Sb 5p."], "structure": {"cell": {"a": 7.18, "b": 4.496, "c": 7.886}, "sites": [["Y", "4c", 0.011, 0.25, 0.1942], ["Ir", "4c", 0.2936, 0.25, 0.9124], ["Sb", "4c", 0.1795, 0.25, 0.5894]], "relaxed_in": "r²SCAN", "starting_structure": "a calculated one, made by putting other elements into a structure from the Materials Project or the Crystallography Open Database and relaxing it with the learned potential PET-OMat"}, "values": {"filled_shells": {"Y 4d": {"electrons_per_atom": 2.1, "centre_eV": -2.66, "lower_mark_eV": null, "upper_mark_eV": -0.4}, "Ir 5d": {"electrons_per_atom": 8.2, "centre_eV": -2.66, "lower_mark_eV": -4.7, "upper_mark_eV": -1.1}, "Sb 5s": {"electrons_per_atom": 1.5, "centre_eV": -10.5, "lower_mark_eV": -11.4, "upper_mark_eV": -6.4}, "Sb 5p": {"electrons_per_atom": 3.5, "centre_eV": -4.06, "lower_mark_eV": -6.0, "upper_mark_eV": -0.9}}, "states_at_the_fermi_level_per_eV_per_atom": 0.43, "mean_states_per_eV_per_atom_in_ranges_from_the_fermi_level": {"−1.5 to 0 eV": 0.64, "−0.3 to 0 eV": 0.48, "0 to 0.3 eV": 0.37, "0 to 1.5 eV": 0.39}, "shares_at_the_fermi_level_percent": {"Y 4d": 34, "Ir 5d": 32, "Sb 5p": 21, "Sb 5s": 2, "the rest": 11}, "states_at_the_fermi_level_per_eV_per_atom_of_its_element": {"Y 4d": 0.44, "Ir 5d": 0.42, "Sb 5s": 0.029, "Sb 5p": 0.27}}, "ground_state": {"method": "r²SCAN", "program": "our DFT code", "energy_above_hull_meV_per_atom": 0, "magnetic_order": "none"}, "notes_on_the_results": {"notes": ["Part of Y 4d lies far down, among the s bands, which pull its lower mark down to −7.6 eV, so that isn't given as a value.", "Within 1.5 eV of the Fermi level the density of states, per eV and atom and averaged over about 0.1 eV, is highest (0.91) at the upper end of that range. Within 1.5 eV of the Fermi level it is lowest (0.19) at +1.05 eV."]}, "run_times": {"this_property": ["Our DFT code, r²SCAN single point with density of states (12 atoms, 200 k-points, 1,215-point k-mesh for the density of states): 41 s on 16 vCPUs (AMD EPYC)."]}}